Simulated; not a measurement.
{"formula": "CoNi2Al3", "space_group": "P4/mmm", "property": "magnetocrystalline anisotropy and orbital moments", "method": {"name": "r²SCAN with spin–orbit coupling, in the projected form, by second variation, summed by tetrahedra", "program": "dft", "known_error": "On 20 ferromagnetic metals in our tests, given their measured structures and orders, it had the measured easy direction for 16 and the anisotropy constant within a factor of two for 10, but another order can reverse its sign. r²SCAN has no unique form for spins that can tilt. On 60 random magnets with small cells, in the DFT code but with smearing, older PAW data and coarser k-meshes, the spin–orbit part in its multicollinear form, which we trust less, differed from the projected form's by a median of 21%, and had the other sign for 6. In the projected form, second variation came within 10% of self-consistent runs for 56 of the 58 of those that had both."}, "notes": ["The anisotropy is for 0 K, and includes the dipolar energy. We haven't tested the orbital moments against measurements.", "The remaining notes are on the crystal's structure and ground state.", "r²SCAN puts the magnetic metals Cr, Fe and Co too low in energy beside many of their compounds, so one that has been made can seem unstable, most of all where that element is among its competing phases.", "r²SCAN can give a metal moments that are too large, or that the real one lacks, and can choose the wrong order."], "values": {"anisotropy_constant_MJ_per_m3": -0.044, "anisotropy_energy_meV_per_magnetic_atom": -0.019, "easy_plane_at_right_angles_to": "c", "direction_is_clear_of_the_k_point_error": true, "spin_magnetisation_T": 0.17, "orbital_moments_μB": {"spins along c": {"Co": 0.022, "Ni": 0.004}, "spins along a": {"Co": 0.03, "Ni": 0.009}}}, "structure": {"cell": {"a": 2.881, "c": 8.431}, "sites": [["Co", "1a", 0, 0, 0], ["Ni", "2g", 0, 0, 0.3345], ["Al", "1d", 0.5, 0.5, 0.5], ["Al", "2h", 0.5, 0.5, 0.1632]], "relaxed_in": "r²SCAN", "starting_structure": "a calculated one from the Alexandria database"}, "ground_state": {"method": "r²SCAN", "program": "dft", "energy_above_hull_meV_per_atom": 7, "magnetic_order": "ferromagnetic"}, "notes_on_the_results": {"notes": ["Spin–orbit coupling is added to the collinear state by second variation. In r²SCAN the spin moments within atomic spheres are Co 0.85, Ni 0.16 μB.", "The spins lie in the plane at right angles to c. Along c they cost 0.0191 meV per magnetic atom more, so K = −0.044 MJ/m³, to within about 0.006 from the k-points and how they are summed.", "In meV per magnetic atom, the energy along a less that along c is made of −0.0165 from spin–orbit coupling in second variation with smearing, +0.0002 from removing the smearing and −0.0028 from the dipolar fields between the atoms (without a sample's shape). Half the change in each element's spin–orbit energy is Co −0.0230, Ni +0.0054, Al +0.0004. That splits what two elements cause together equally between them, and would add up to the first part if second order were exact.", "Orbital moments are means over a site's atoms, projected on orthogonalised (Löwdin) atomic orbitals, in second variation, and positive where parallel to the atom's spin.", "The anisotropy field 2|K|/M would be 0.66 T, but no field, magnetic hardness or energy product is given as a value where μ₀M is under 0.2 T.", "The dipolar part is summed over the spin density of the run without spin–orbit coupling. It leaves out each atom's field on itself, taking an atom to be all the points that lie nearest to it. With touching spheres as the atoms, it would be −0.0025 meV per magnetic atom, in place of −0.0028.", "In its projected form, r²SCAN sees the spin density only along the direction that is being tested, so a tilt of the spins away from that direction has no exchange field.", "The finest k-mesh has 3,888 points. The directions' energies are summed on it by tetrahedra, which have no smearing but converge more slowly with the k-mesh. The density, the spin and orbital moments and the elements' shares have a Gaussian smearing of 0.1 eV. The PAW data and the cutoff, of 561 eV, are the defaults of the DFT code."]}, "run_times": {"this_property": ["r²SCAN single point (6 atoms, 486 k-points, spin-polarised): 10 s on 4 vCPUs (Intel Xeon).", "NumPy and SciPy, dipolar sum over the spin density: 2 s on 4 vCPUs (Intel Xeon).", "r²SCAN single point with force-theorem magnetic anisotropy, continued from the converged state (6 atoms, 486 k-points, 3,888-point k-mesh for the non-self-consistent bands, spin-polarised): 85 s on 4 vCPUs (Intel Xeon).", "Together these used 6.5 vCPU-minutes."]}}